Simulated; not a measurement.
{"formula": "Cs2LiBi", "space_group": "Cmcm", "property": "relaxed structure and formation energy", "method": {"name": "r²SCAN+rVV10", "program": "dft"}, "notes": ["A learned potential took the relaxation's first steps, and DFT finished it. No distortion of lower symmetry was looked for, except any that an order of spins or orbitals brings, so the crystal may be unstable against one.", "The values with spin–orbit coupling rest on a further run, with no atom moved. All the others leave it out.", "The hull is built from a list of measured and predicted phases of these elements, in the same method. Most of those were relaxed by a learned potential and then loosely by DFT, which in a few left the potential's cell as it was.", "Without spin–orbit coupling, which lowers free atoms of Tl, Pb, Bi and Po, the cohesive energy is too high.", "The formation energy is relative to bcc Cs, bcc Li and rhombohedral Bi.", "Our list of phases has no other structure of this formula, so none was compared.", "Its two gaps alone don't show whether spin–orbit coupling has inverted the bands.", "Without spin–orbit coupling, the gap in r²SCAN+rVV10 of a compound of Pb, Bi or Po can be far wider than the real one, as it is in PbTe and Bi₂Te₃.", "With spin–orbit coupling a gap in r²SCAN+rVV10 is usually too narrow, unless the bands are inverted, so it needn't be nearer the real one than the gap without."], "values": {"formation_energy_eV_per_atom": -0.576, "energy_above_hull_meV_per_atom": 2, "cohesive_energy_eV_per_atom": 2.01, "band_gap_eV": 0.99, "gap_is_direct": false, "least_direct_gap_eV": 1.01, "density_g_per_cm3": 4.49, "volume_Å3_per_atom": 44.51, "magnetic_order": "none", "formation_energy_with_spin_orbit_eV_per_atom": -0.569, "band_gap_with_spin_orbit_eV": 0.68, "least_direct_gap_with_spin_orbit_eV": 0.77, "dimensions_of_bonding": 3, "is_polar": false, "nearest_neighbours_Å": {"Li–Bi": 2.74, "Cs–Cs": 3.93}, "neighbours": {"Cs": "7 Cs at 3.93 to 4.87 Å, 4 Bi (1 at 4.02, 1 at 4.05 and 2 at 4.07 Å) and 4 Li (2 at 4.14 and 2 at 4.44 Å)", "Li": "2 Bi at 2.74 Å (180° apart), 2 Li at 3.40 Å and 8 Cs (4 at 4.14 and 4 at 4.44 Å)", "Bi": "2 Li at 2.74 Å (77° apart) and 8 Cs (2 at 4.02, 2 at 4.05 and 4 at 4.07 Å)"}, "lowest_mixture_of_other_formulas": [{"formula": "Cs3Bi", "space_group": "Fm-3m", "share_of_atoms": 0.5, "formation_energy_eV_per_atom": -0.538, "structure_is_from": "the Materials Project"}, {"formula": "CsLi2Bi", "space_group": "Pmmn", "share_of_atoms": 0.5, "formation_energy_eV_per_atom": -0.619, "structure_is_from": "OQMD"}], "energy_above_that_mixture_meV_per_atom": 2}, "structure": {"cell": {"a": 11.761, "b": 8.918, "c": 6.791}, "sites": [["Cs", "8g", 0.167, 0.3619, 0.25], ["Li", "4a", 0, 0, 0], ["Bi", "4c", 0, 0.7591, 0.25]], "relaxed_in": "r²SCAN+rVV10", "before_relaxation": {"source": "a calculated one, made by putting other elements into a structure from the Materials Project or the Crystallography Open Database and relaxing it with the learned potential PET-OMat", "space_group": "Cmcm", "cell": {"a": 11.926, "b": 9.088, "c": 6.994}, "sites": [["Cs", "8g", 0.1682, 0.3584, 0.25], ["Li", "4a", 0, 0, 0], ["Bi", "4c", 0, 0.7614, 0.25]]}}, "notes_on_the_results": {"notes": ["The relaxed crystal is itself among the listed phases, one from Alexandria.", "No moments survive from a start with parallel spins.", "The band gap is indirect, from a point near k = (0.29, 0.06, 0.4) to Γ. The least direct gap lies at Γ. Here k is in the reciprocal axes of the conventional cell."], "on_the_method": {"known_error": "On compounds with a large volume per atom in our tests, it missed measured formation enthalpies by 0.06 eV per atom and volumes by 1.7% on average. Its competing phases and elements may have used any of our builds. Put on one zero, their energies agreed within 0.13 meV per atom in nine of ten, but about one magnetic run in fifty ended in another state."}}, "run_times": {"relaxation_and_ground_state": ["The learned potential PET-MAD, first guess at the structure, which DFT may not use (8 atoms): 10 s on 4 vCPUs (AMD EPYC).", "r²SCAN+rVV10 single point, 2 runs (8 atoms): 5 s (36 k-points) and 17 s (24 k-points, spin-polarised) on 4 vCPUs.", "r²SCAN+rVV10 relaxation, 2 runs (8 atoms): 10 s (144 k-points, 2 steps) and 17 s (54 k-points, 7 steps) on 16 vCPUs (Intel Xeon).", "r²SCAN+rVV10 single point with band energies (8 atoms, 72 k-points, bands at 87 k-points): 19 s on 16 vCPUs (Intel Xeon).", "r²SCAN+rVV10 single point with band energies (8 atoms, 72 k-points, bands at 18 k-points): 17 s on 4 vCPUs (Intel Xeon).", "r²SCAN+rVV10+SOC single point with band energies, 2 runs (8 atoms, 36 k-points): 10 s (bands at 11 k-points) and 20 s (with a search for the band edges over many further k-points) on 16 vCPUs (Intel Xeon).", "Together these used 24 vCPU-minutes."]}}